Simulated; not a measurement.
{"formula": "Li4CaIn8", "space_group": "I4/mmm", "property": "electric field gradients and quadrupole couplings", "method": {"name": "r²SCAN", "program": "dft", "known_error": "In our tests on 74 crystals, 83 quadrupole couplings of various elements lay typically 10% from the measured ones, and within 25% four times in five, though small ones can be far off."}, "notes": ["The gradients are for atoms at rest. Vzz is the tensor's principal value of largest size. A coupling is the size of eQVzz/h, for the isotope's tabulated quadrupole moment Q (Stone, IAEA, INDC(NDS)-0833, 2021). A site's number counts its element's sites in the structure's order.", "Spin–orbit coupling is left out, which can move the gradients at and beside In. In our tests it moved some heavy elements' by next to nothing, and Bi's in Bi₂Se₃ by over half."], "caution": "Some of these results are doubtful; see the notes after them.", "structure": {"cell": {"a": 9.802, "c": 5.986}, "sites": [["Li", "8f", 0.25, 0.25, 0.25], ["Ca", "2a", 0, 0, 0], ["In", "8i", 0.3397, 0, 0], ["In", "8j", 0.276, 0.5, 0]], "relaxed_in": "r²SCAN", "starting_structure": "a calculated one from the Alexandria database"}, "values": {"sites": {"Li": {"Vzz_1e21_V_per_m2": 0.01}, "Ca": {"Vzz_1e21_V_per_m2": 1.09, "asymmetry": 0.0, "isotope": "43Ca", "quadrupole_coupling_size_MHz": 1.08, "highest_NQR_line_MHz": 0.231}, "In1": {"Vzz_1e21_V_per_m2": 7.83, "asymmetry": 0.31, "Vzz_axis": "along c", "isotope": "115In", "quadrupole_coupling_size_MHz": 146, "highest_NQR_line_MHz": 24.2}, "In2": {"Vzz_1e21_V_per_m2": -4.49, "asymmetry": 0.95, "Vzz_axis": "at right angles to c", "isotope": "115In", "quadrupole_coupling_size_MHz": 83.9, "highest_NQR_line_MHz": 12.9}}}, "ground_state": {"method": "r²SCAN", "program": "dft", "energy_above_hull_meV_per_atom": 42, "magnetic_order": "none"}, "notes_on_the_results": {"notes": ["By Löwdin's projections, In1's p orbital along the axis of Vzz holds 0.60 electrons, and the two across it 0.76 each on average; In2's p orbital along the axis of Vzz holds 0.84 electrons, and the two across it 0.73 each on average. These counts move charge from anions to cations, so they compare only between sites with like neighbours, and to about 0.03 electron. In our tests an imbalance of under 0.2 electron followed the gradient poorly.", "At Li and Ca, a coarser mesh of k-points may change the gradient by up to a quarter, or by 0.04 × 10²¹ V/m² where it is small.", "At Li the asymmetry comes out as 0.51, and 7Li's coupling and highest NQR line as 0.013 and 0.007 MHz. Only Vzz is given as a value, and it shows only that the gradient is near zero, since in a metal so small a one may be mostly the k-mesh's noise.", "Where the asymmetry is near 1, Vzz's sign and axis say little."]}, "run_times": {"this_property": ["r²SCAN single point with electric field gradients (13 atoms, 768 k-points): 6 s on 16 vCPUs (AMD EPYC).", "r²SCAN single point with electric field gradients (13 atoms, 320 k-points): 36 s on 4 vCPUs (Intel Xeon).", "r²SCAN single point (13 atoms, 320 k-points): 45 s on 4 vCPUs (Intel Xeon).", "Together these used 7.0 vCPU-minutes."]}}